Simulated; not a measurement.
{"formula": "C18H16B2F8N4", "space_group": "P-1", "property": "effective masses", "method": {"name": "r²SCAN+rVV10 without spin–orbit coupling or phonons, as the bare bands' conductivity masses, averaged over each edge's carriers at 300 K", "program": "The DFT code and BoltzTraP2 26.3.1", "known_error": "We have no test on crystals of molecules or on bands as narrow as its electrons', whose masses depend strongly on the functional, and whose real carriers often hop as small polarons."}, "notes": ["A carrier's mass is the harmonic mean over directions.", "The distance to the next band is the least at one k-point, among the states within 0.1 eV of the edge.", "Coordinates of k are in the reciprocal axes of the conventional cell.", "The remaining notes are on the crystal's structure and ground state.", "In a crystal of molecules, the gap in r²SCAN+rVV10 was typically 35 to 45% narrower than by G₀W₀ in our tests."], "caution": "The crystal's structure or ground state is in some doubt; see the notes after the results.", "structure": {"cell": {"a": 7.659, "b": 7.546, "c": 8.78, "alpha": 63.16, "beta": 83.04, "gamma": 84.67}, "sites": [["C", "2i", -0.0009, 0.2284, 0.0133], ["C", "2i", 0.0719, 0.5412, 0.684], ["C", "2i", 0.0958, 0.4698, 0.2303], ["C", "2i", 0.1344, 0.6257, 0.0624], ["C", "2i", 0.163, 0.2392, 0.9273], ["C", "2i", 0.1995, 0.3976, 0.7634], ["C", "2i", 0.2024, 0.1791, 0.4799], ["C", "2i", 0.3843, 0.3417, 0.2151], ["C", "2i", 0.4136, 0.4963, 0.0478], ["H", "2i", 0.0319, 0.8906, 0.8603], ["H", "2i", 0.1027, 0.6614, 0.5585], ["H", "2i", 0.1175, 0.0689, 0.484], ["H", "2i", 0.141, 0.249, 0.5585], ["H", "2i", 0.2656, 0.1272, 0.985], ["H", "2i", 0.3303, 0.4079, 0.6979], ["H", "2i", 0.3292, 0.1104, 0.5224], ["H", "2i", 0.4858, 0.2317, 0.2767], ["B", "2i", 0.3585, 0.8201, 0.3315], ["N", "2i", 0.2297, 0.3325, 0.3022], ["N", "2i", 0.2928, 0.6363, 0.9744], ["F", "2i", 0.1835, 0.896, 0.3024], ["F", "2i", 0.396, 0.8091, 0.4887], ["F", "2i", 0.3731, 0.6292, 0.3416], ["F", "2i", 0.4745, 0.9453, 0.2]], "relaxed_in": "r²SCAN+rVV10", "starting_structure": "a measured one from the Crystallography Open Database"}, "values": {"electron_mass_mₑ": 6.2, "electron_masses_by_direction_mₑ": {"at 20° from [10−1]": 3.0, "at 15° from [101]": 8.2, "at 9° from the normal to the ac plane": 32}, "electron_density_of_states_mass_mₑ": 8.7, "effective_density_of_conduction_states_at_300_K_per_cm3": 6.5e+20, "conduction_bottom_at": "zone-boundary point k = (0.5, 0.5, 0.5)", "distance_to_the_next_conduction_band_eV": 0.16, "hole_mass_mₑ": 1.7, "hole_masses_by_direction_mₑ": {"at 15° from the normal to the bc plane": 0.79, "at 19° from c": 2.6, "at 14° from the normal to the ac plane": 7.9}, "hole_density_of_states_mass_mₑ": 2.2, "effective_density_of_valence_states_at_300_K_per_cm3": 8.4e+19, "valence_top_at": "zone-boundary point k = (0.5, 0, 0)", "distance_to_the_next_valence_band_eV": 0.33}, "ground_state": {"method": "r²SCAN+rVV10", "program": "dft", "energy_above_hull_meV_per_atom": 208, "magnetic_order": "none"}, "notes_on_the_results": {"notes": ["The remaining notes are on the crystal's structure and ground state.", "The crystal's relaxation moved far from the starting structure.", "Its volume ends 7% smaller than in the measured structure from which it began. The calculation leaves out thermal and zero-point expansion."]}, "run_times": {"this_property": ["r²SCAN+rVV10 single point with band energies, 6 runs (48 atoms, 3×3×3 k-mesh): from 7 s (bands at 1 k-point) to 72 s (bands at 320 k-points) on 16 vCPUs, summing to 3.4 min.", "BoltzTraP2, band interpolation and Boltzmann transport (48 atoms, 4 bands, 597 irreducible k-points): 6 s on 4 vCPUs (Intel Xeon).", "Together these used 55 vCPU-minutes."]}}